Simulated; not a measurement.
{"formula": "Y2PdCuAl4", "space_group": "Amm2", "property": "surface energy and work function", "of": {"face": "(1 0 0)", "terminations": ["half a plane of Al, with YCu at 1.32 Å beneath it as cut", "half a plane of Al, with Al at 0.73 Å and YPd at 2.09 Å beneath it as cut"]}, "method": {"name": "r²SCAN on a slab", "program": "dft", "known_error": "In our r²SCAN tests, work functions were 0.2 eV too low on average and up to 0.7 (37 faces of 16 crystals), and five elements' mean surface energies within 21% of measurement; compounds' are untested."}, "notes": ["The surface stress is rough: in our test on one face of a metal, it went from 0.8 to 1.9 N/m with the mesh and the thickness.", "The cut leaves half of one plane on each side, and a face that ends in a whole plane can have very different values.", "The cut breaks 20.7 Y–Al (3.05 to 3.32 Å), 9.2 Al–Al (2.64 to 3.11 Å), 9.2 Cu–Al (2.52 to 2.59 Å), 4.6 Y–Y (3.70 Å) and 2.3 Pd–Al (2.56 Å) bonds per nm², for the two new faces together.", "The slab's two sides differ, so its energy and stress are their means, and any pair of numbers is in the order of the terminations.", "The slab is bare and stoichiometric. A learned potential (PET-OMat) chose its cut and starting positions, from which r²SCAN relaxed it, with its middle held. A reconstruction may have been missed, and no other thickness was tried."], "values": {"mean_surface_energy_J_per_m2": 1.63, "work_function_eV": [3.63, 4.09], "mean_tensile_surface_stress_averaged_over_directions_N_per_m": 0.9, "outer_atoms_move_out_from_slab_middle_A": [{"Al": -0.18}, {"Al": -0.26}]}, "structure": {"cell": {"a": 6.823, "b": 4.244, "c": 10.228}, "sites": [["Y", "2a", 0, 0, 0], ["Y", "2b", 0.5, 0, 0.14], ["Pd", "2a", 0, 0, 0.2807], ["Cu", "2b", 0.5, 0, 0.8591], ["Al", "4c", 0.1991, 0, 0.7155], ["Al", "4c", 0.3065, 0, 0.4258]], "relaxed_in": "r²SCAN", "starting_structure": "a calculated one from the Open Quantum Materials Database", "slab": {"atoms": 32, "thickness_A": 13.6, "surface_cell": {"a": 4.24, "b": 10.23, "gamma": 90.0}}}, "ground_state": {"method": "r²SCAN", "program": "dft", "energy_above_hull_meV_per_atom": 7, "magnetic_order": "none"}, "notes_on_the_results": {"notes": ["Another cut of this face gives 1.63 J/m², as the mean of its two sides.", "Another cut of this face gives 1.84 J/m²."]}, "run_times": {"this_property": ["The learned potential PET-OMat, first guess at the structure, which DFT may not use (8 atoms): 9 s on 4 vCPUs (Intel Xeon).", "The learned potential PET-OMat, screening and relaxations of candidate slabs, 3 runs (at most 112 atoms): from 26 s (1 face) to 2.8 min (13 faces) on 16 vCPUs, summing to 4.0 min.", "r²SCAN relaxation in a fixed cell, 6 runs (cell with vacuum): from 18 s (16 atoms, 81 k-points, 5 steps) to 93 s (32 atoms, 36 k-points, 6 steps) on 16 vCPUs, summing to 5.3 min.", "r²SCAN single point, 12 runs: from 8 s (8 atoms, 1,352 k-points) to 1.8 min (48 atoms, 52 k-points, cell with vacuum) on 16 vCPUs, summing to 7.8 min.", "Together these used 4.6 vCPU-hours.", "These runs were for 6 cuts of its faces together."]}}